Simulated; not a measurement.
{"formula": "GaSe", "space_group": "P6_3mc", "property": "spin–orbit splittings at the band edges", "method": {"name": "r²SCAN with spin–orbit coupling", "program": "dft", "known_error": "In our tests on 11 semiconductors with no atom heavier than tellurium, r²SCAN's split-off energies were typically 5% under the measured ones (in Carrier and Wei, arXiv:cond-mat/0403409), while its gaps are usually too narrow, and its spin splittings have had only one test against measurement (Sakano et al., arXiv:1205.3005)."}, "notes": ["The bands, and so the gap, were made self-consistent with spin–orbit coupling, with no atom moved.", "The remaining notes are on the crystal's structure and ground state.", "The gap in r²SCAN+rVV10 is typically 20 to 30% too narrow, by our tests."], "values": {"r²SCAN_gap_without_the_coupling_eV": 1.48, "r²SCAN_gap_with_the_coupling_eV": 1.46, "valence_top_at": "Γ", "conduction_bottom_at": "Γ", "valence_spin_splitting_meV": 0, "valence_spin_splitting_coefficient_α_eV_Å": "under 0.05", "conduction_spin_splitting_meV": 0, "conduction_spin_splitting_coefficient_α_eV_Å": "under 0.05"}, "measured": ["Measured on GaSe (P63mc): band gap 3.5 eV (film, 1 layer, 77 K, scanning tunnelling spectroscopy).", "Measured on GaSe (P63mc): band gap 2.3 eV (film, 3 layers, 77 K, scanning tunnelling spectroscopy).", "Measured on GaSe (P63mc): band gap 3.0 eV (film, 2 layers, 77 K, scanning tunnelling spectroscopy)."], "structure": {"cell": {"a": 3.755, "c": 32.187}, "sites": [["Ga", "2a", 0, 0, 0], ["Ga", "2a", 0, 0, 0.0755], ["Ga", "2b", "1/3", "2/3", 0.2496], ["Ga", "2b", "1/3", "2/3", 0.3252], ["Se", "2a", 0, 0, 0.2137], ["Se", "2a", 0, 0, 0.3611], ["Se", "2b", "1/3", "2/3", 0.464], ["Se", "2b", "1/3", "2/3", 0.6115]], "relaxed_in": "r²SCAN+rVV10", "starting_structure": "a measured one from the Crystallography Open Database"}, "ground_state": {"method": "r²SCAN+rVV10", "program": "dft", "energy_above_hull_meV_per_atom": 0, "magnetic_order": "none"}, "notes_on_the_results": {"notes": ["Without the coupling, neither edge is a threefold level that lies clear of the other bands, so no split-off energy is given.", "Spins at the valence edge: the band's two branches lie within 1 meV of each other. Near Γ they have no splitting that is linear in k, or one with a coefficient under 0.05 eV Å.", "Spins at the conduction edge: the band's two branches lie within 1 meV of each other. Near Γ they have no splitting that is linear in k, or one with a coefficient under 0.05 eV Å."]}, "run_times": {"this_property": ["r²SCAN single point, 2 runs (16 atoms): 7 s (36 k-points) and 43 s (200 k-points) on 4 vCPUs (AMD EPYC).", "r²SCAN single point with band energies (16 atoms, 36 k-points, bands at 42 k-points): 18 s on 16 vCPUs (AMD EPYC).", "r²SCAN single point with band energies (16 atoms, 36 k-points, bands at 3 k-points): 11 s on 4 vCPUs (AMD EPYC).", "r²SCAN+SOC single point with band energies (16 atoms, 36 k-points, with a search for the band edges): 7.5 min on 16 vCPUs (AMD EPYC).", "Together these used 2.1 vCPU-hours."]}}